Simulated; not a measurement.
{"formula": "RbLiBr2", "space_group": "Cmcm", "property": "orbital make-up of the electronic states", "method": {"name": "r²SCAN+rVV10, with Löwdin's projections of the states", "program": "our DFT code", "known_error": "In our tests on 61 crystals, our DFT code and VASP agreed within 0.05 eV on a centre and 1 point on a share nine times in ten, but another choice of orbitals often changes a share by 10 to 60% of itself, and typically moves a centre by 0.1 eV, or by 0.3 for an early metal's d and 0.7 for a metal's p."}, "notes": ["Our DFT code projects the states on free atoms' orbitals, made orthogonal by Löwdin's method, and our own script averages over energy, so counts and shares are approximate.", "A shell's centre is the mean energy of the middle 80% of its filled states, over all its element's atoms, and its marks are the means around their 10% and 90% points. Its count includes its share of the bonds, so a formally empty shell has one too.", "Energies are from the valence-band top, and states are counted down to −17 eV. A shell may have gaps between its marks, so its centre is a mean and needn't be a level. Weight in a distant band can pull a mark far out, and the centre too.", "The shares of the highest filled and the lowest empty state are means over any states that are degenerate with them. Those within 0.3 eV can differ, since a flatter band nearby can outweigh that state.", "These states are calculated without spin–orbit coupling, which would split Br 4p and Rb 4p.", "The remaining notes are on the crystal's structure and ground state.", "The gap of a halide in r²SCAN+rVV10 is typically 25 to 35% too narrow, by our tests."], "caution": "Some of these results are doubtful; see the notes after them.", "values": {"filled_shells": {"Rb 4p": {"electrons_per_atom": 6.0, "centre_eV": -8.99, "lower_mark_eV": -9.1, "upper_mark_eV": -8.9}, "Br 4p": {"electrons_per_atom": 5.8, "centre_eV": -0.93, "lower_mark_eV": -1.8, "upper_mark_eV": -0.3}}, "shares_within_0.3_eV_of_the_valence_band_top_percent": {"Br 4p": 99, "the rest": 1}, "shares_within_0.3_eV_of_the_conduction_band_bottom_percent": {"Br 4p": 2, "the rest": 98}, "shares_of_the_highest_filled_state_percent": {"Br 4p": 99, "the rest": 1}, "shares_of_the_lowest_empty_state_percent": {"the rest": 100}}, "structure": {"cell": {"a": 4.334, "b": 15.041, "c": 7.524}, "sites": [["Rb", "4c", 0, 0.3733, 0.25], ["Li", "4c", 0, 0.1083, 0.25], ["Br", "4a", 0, 0, 0], ["Br", "4c", 0, 0.6962, 0.25]], "relaxed_in": "r²SCAN+rVV10", "starting_structure": "a measured one from the Crystallography Open Database"}, "ground_state": {"method": "r²SCAN+rVV10", "program": "our DFT code", "energy_above_hull_meV_per_atom": 1, "magnetic_order": "none"}, "notes_on_the_results": {"notes": ["The highest energy at which Rb 4p holds most of the states is −8.89 eV, and the next band begins 6.55 eV above that.", "The rest of the states lies in shells that aren't named, such as most elements' outer s, or in no orbital, as between the atoms. At the conduction-band bottom it is so large that the named shells are a poor description. Most metals' empty p shells aren't projected on, so their neighbours' counts and shares take in part of that weight."]}, "run_times": {"this_property": ["Our DFT code, r²SCAN+rVV10 single point with density of states (8 atoms, 144 k-points, 1,352-point k-mesh for the density of states): 17 s on 16 vCPUs (AMD EPYC)."]}}